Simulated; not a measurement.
{"formula": "CsW3Cl9", "space_group": "P-3", "property": "orbital make-up of the electronic states", "method": {"name": "r²SCAN+U+rVV10 (U = 3 eV on W), with Löwdin's projections of the states", "program": "our DFT code", "known_error": "In our tests on eleven compounds of Cr to Ni, VASP's U, which acts on other orbitals than our DFT code's, gave the d states 1 to 9 points more of the valence edge, in one made the lowest empty state another band's, and moved the d states' centre up by up to 0.4 eV and the anion's p down by up to 0.6 in the five where those were compared, while another choice of orbitals often changes a share by 10 to 60% of itself."}, "notes": ["Our DFT code projects the states on free atoms' orbitals, made orthogonal by Löwdin's method, and our own script averages over energy, so counts and shares are approximate.", "A shell's centre is the mean energy of the middle 80% of its filled states, over all its element's atoms, and its marks are the means around their 10% and 90% points. Its count includes its share of the bonds, so a formally empty shell has one too.", "Energies are from the valence-band top, and states are counted down to −17 eV. A shell may have gaps between its marks, so its centre is a mean and needn't be a level. Weight in a distant band can pull a mark far out, and the centre too.", "The U lowers the filled states of the shell that it acts on and raises the empty ones, so these figures depend on its size.", "The shares of the highest filled and the lowest empty state are means over any states that are degenerate with them. Those within 0.3 eV can differ, since a flatter band nearby can outweigh that state.", "The rest of the states lies in shells that aren't named, such as most elements' outer s, or in no orbital, as between the atoms. Most metals' empty p shells aren't projected on, so their neighbours' counts and shares take in part of that weight.", "The empty d shell of Cs isn't projected on, so the other atoms' shares take in part of that weight.", "These states are calculated without spin–orbit coupling, which would split Cs 5p and W 5d.", "The remaining notes are on the crystal's structure and ground state.", "The magnetic orders were compared without spin–orbit coupling, which is strong on W, and can change which is lowest.", "r²SCAN+U+rVV10 can choose the wrong magnetic order, or give one to a crystal that really has none."], "caution": "The crystal's structure or ground state is in some doubt; see the notes after the results.", "values": {"filled_shells": {"Cs 5p": {"electrons_per_atom": 6.0, "centre_eV": -6.87, "lower_mark_eV": -6.9, "upper_mark_eV": -6.2}, "W 5d": {"electrons_per_atom": 4.5, "centre_eV": -2.96, "lower_mark_eV": null, "upper_mark_eV": -0.3}, "Cl 3p": {"electrons_per_atom": 5.4, "centre_eV": -3.04, "lower_mark_eV": -5.2, "upper_mark_eV": -1.0}}, "shares_within_0.3_eV_of_the_valence_band_top_percent": {"W 5d": 56, "Cl 3p": 41, "the rest": 3}, "shares_within_0.3_eV_of_the_conduction_band_bottom_percent": {"W 5d": 77, "Cl 3p": 16, "the rest": 7}, "shares_of_the_highest_filled_state_percent": {"W 5d": 56, "Cl 3p": 43, "the rest": 1}, "shares_of_the_lowest_empty_state_percent": {"W 5d": 73, "Cl 3p": 17, "the rest": 9}}, "structure": {"cell": {"a": 9.34, "c": 8.594}, "sites": [["Cs", "2d", "1/3", "2/3", 0.1214], ["W", "6g", 0.0375, 0.2086, 0.6468], ["Cl", "6g", 0.0407, 0.2287, 0.1749], ["Cl", "6g", 0.0767, 0.4359, 0.8091], ["Cl", "6g", 0.1472, 0.7283, 0.4999]], "relaxed_in": "r²SCAN+U+rVV10 (U = 3 eV on W)", "starting_structure": "a calculated one from the Materials Project"}, "ground_state": {"method": "r²SCAN+U+rVV10", "program": "our DFT code", "energy_above_hull_meV_per_atom": 134, "magnetic_order": "ferrimagnetic"}, "notes_on_the_results": {"notes": ["Part of W 5d lies far down, among the s bands, which pull its lower mark down to −7.3 eV, so that isn't given as a value.", "The highest energy at which Cs 5p holds most of the states is −6.78 eV, and the next band begins 0.60 eV above that.", "The remaining notes are on the crystal's structure and ground state.", "The lowest calculated mixture of competing phases rests on the fitted energy of W, with which that metal's compounds are usually off by 0.1 eV for each of its atoms, and seldom by over 0.3. Alloys and other metal-rich compounds of W are left out in r²SCAN+U+rVV10, and one of them might lower the mixture.", "Its opposed W moments are equal, as in an antiferromagnet, and it counts as ferrimagnetic only because the cell that was calculated lacks the symmetry that relates their sites in the structure that is given.", "In its magnetic order, a distortion shifts atoms by up to 0.08 Å, which is averaged out in the structure that is given.", "The electrons with a U may settle in several states, and this is the lowest that a search found in this cell.", "The gap in r²SCAN+U+rVV10 may be too narrow, but a U on Mo or W can also open a gap in a crystal that is really a metal.", "A U works against bonds between atoms of Mo or W, and favours moments in their place: in our tests with r²SCAN, it removed the pairs of MoO₂'s measured structure, and took the real La₂Mo₂O₇ from 9 to 67 meV per atom above the hull. Here such atoms have moments and lie near enough to bond, so those moments, the structure and any gap may be false, and the crystal may seem more stable than it is."]}, "run_times": {"this_property": ["Our DFT code, r²SCAN+U+rVV10 single point with density of states (26 atoms, 3×3×3 k-mesh, 7×7×7 k-mesh for the density of states, spin-polarised): 10 min on 16 vCPUs (AMD EPYC)."]}}